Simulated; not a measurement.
{"formula": "Zn2Mo3O8", "space_group": "P6_3mc", "property": "shifts of the vibrations at Γ with pressure", "method": {"name": "harmonic modes at Γ, from force constants by perturbation theory in r²SCAN+U, in cells with 2% less and more volume, with the shape and atoms relaxed", "program": "The DFT code, with our own scripts for the modes and their slopes", "known_error": "In our tests on 14 insulators without moments, half of 62 measured slopes, all under 10 cm⁻¹ per GPa, were met within 0.4, and nine in ten within 1.1."}, "notes": ["A Grüneisen parameter is −d ln ν/d ln V, and a slope is that times the frequency over the bulk modulus, both at zero pressure and 0 K.", "In our tests, two codes' Grüneisen parameters differed by up to 0.15 for lines above 170 cm⁻¹, and mostly by up to 0.4 for those from 90 to 150, and none under 90 was compared. For a line near 90 cm⁻¹ that pressure softens fast, they were −5.9 and −4.4.", "Polar modes are taken at their transverse frequencies.", "The remaining notes are on the crystal's structure and ground state.", "A U works against bonds between atoms of Mo or W, and favours moments in their place. There are such bonds in this crystal, whose energy above the hull may therefore be much too high, unless the competing phases have them too.", "In our tests on oxides, the gap in r²SCAN with a U missed measured ones by 0.5 eV on average, and was about as often too wide as too narrow."], "values": {"highest_mode_slope_cm-1_per_GPa": 4.1, "highest_mode_gruneisen_parameter": 0.9, "least_gruneisen_parameter_of_modes_from_50_cm-1": 0.3, "modes": [{"frequency_cm-1": 67, "symmetry": "E2", "allowed_in": "Raman", "gruneisen_parameter": 1.6, "slope_cm-1_per_GPa": 0.6, "kinetic_energy_and_motion": "Mo 66%, O 22%"}, {"frequency_cm-1": 134, "symmetry": "E2", "allowed_in": "Raman", "gruneisen_parameter": 1.7, "slope_cm-1_per_GPa": 1.2, "kinetic_energy_and_motion": "Zn 92%"}, {"frequency_cm-1": 148, "symmetry": "A2", "allowed_in": "neither Raman nor infrared", "gruneisen_parameter": 0.3, "slope_cm-1_per_GPa": 0.2, "kinetic_energy_and_motion": "Mo 89%"}, {"frequency_cm-1": 149, "symmetry": "B2", "allowed_in": "neither Raman nor infrared", "gruneisen_parameter": 0.5, "slope_cm-1_per_GPa": 0.4, "kinetic_energy_and_motion": "Mo 89%"}, {"frequency_cm-1": 157, "symmetry": "E1", "allowed_in": "Raman and infrared", "gruneisen_parameter": 1.6, "slope_cm-1_per_GPa": 1.3, "kinetic_energy_and_motion": "Zn 67%, Mo 28%"}, {"frequency_cm-1": 160, "symmetry": "B1", "allowed_in": "neither Raman nor infrared", "gruneisen_parameter": 1.7, "slope_cm-1_per_GPa": 1.4, "kinetic_energy_and_motion": "Mo 69%, O 23%"}, {"frequency_cm-1": 174, "symmetry": "E1", "allowed_in": "Raman and infrared", "gruneisen_parameter": 1.69, "slope_cm-1_per_GPa": 1.6, "kinetic_energy_and_motion": "Zn 77%"}, {"frequency_cm-1": 175, "symmetry": "E2", "allowed_in": "Raman", "gruneisen_parameter": 1.25, "slope_cm-1_per_GPa": 1.2, "kinetic_energy_and_motion": "Zn 64%, Mo 27%"}, {"frequency_cm-1": 183, "symmetry": "A1", "allowed_in": "Raman and infrared", "gruneisen_parameter": 1.84, "slope_cm-1_per_GPa": 1.8, "kinetic_energy_and_motion": "Zn 96%"}, {"frequency_cm-1": 188, "symmetry": "B1", "allowed_in": "neither Raman nor infrared", "gruneisen_parameter": 1.88, "slope_cm-1_per_GPa": 1.9, "kinetic_energy_and_motion": "Zn 89%"}, {"frequency_cm-1": 210, "symmetry": "E2", "allowed_in": "Raman", "gruneisen_parameter": 0.98, "slope_cm-1_per_GPa": 1.1, "kinetic_energy_and_motion": "Mo 64%, O 21%, Zn 15%"}, {"frequency_cm-1": 212, "symmetry": "E1", "allowed_in": "Raman and infrared", "gruneisen_parameter": 0.96, "slope_cm-1_per_GPa": 1.1, "kinetic_energy_and_motion": "Mo 70%, Zn 16%"}, {"frequency_cm-1": 230, "symmetry": "B1", "allowed_in": "neither Raman nor infrared", "gruneisen_parameter": 1.08, "slope_cm-1_per_GPa": 1.3, "kinetic_energy_and_motion": "Zn 93%"}, {"frequency_cm-1": 230, "symmetry": "A1", "allowed_in": "Raman and infrared", "gruneisen_parameter": 1.78, "slope_cm-1_per_GPa": 2.2, "kinetic_energy_and_motion": "Zn 70%, O 18%"}, {"frequency_cm-1": 271, "symmetry": "E2", "allowed_in": "Raman", "gruneisen_parameter": 0.61, "slope_cm-1_per_GPa": 0.9, "kinetic_energy_and_motion": "O 80%, Mo 19%"}, {"frequency_cm-1": 282, "symmetry": "E1", "allowed_in": "Raman and infrared", "gruneisen_parameter": 0.48, "slope_cm-1_per_GPa": 0.7, "kinetic_energy_and_motion": "O 83%"}, {"frequency_cm-1": 298, "symmetry": "E1", "allowed_in": "Raman and infrared", "gruneisen_parameter": 1.42, "slope_cm-1_per_GPa": 2.3, "kinetic_energy_and_motion": "O 91%; stretches Zn–O"}, {"frequency_cm-1": 316, "symmetry": "E2", "allowed_in": "Raman", "gruneisen_parameter": 1.54, "slope_cm-1_per_GPa": 2.6, "kinetic_energy_and_motion": "O 86%; stretches Zn–O"}, {"frequency_cm-1": 343, "symmetry": "E1", "allowed_in": "Raman and infrared", "gruneisen_parameter": 1.2, "slope_cm-1_per_GPa": 2.2, "kinetic_energy_and_motion": "Mo 84%"}, {"frequency_cm-1": 351, "symmetry": "E2", "allowed_in": "Raman", "gruneisen_parameter": 1.25, "slope_cm-1_per_GPa": 2.3, "kinetic_energy_and_motion": "Mo 74%, O 17%"}, {"frequency_cm-1": 367, "symmetry": "B1", "allowed_in": "neither Raman nor infrared", "gruneisen_parameter": 0.75, "slope_cm-1_per_GPa": 1.5, "kinetic_energy_and_motion": "O 83%, Mo 15%"}, {"frequency_cm-1": 373, "symmetry": "A1", "allowed_in": "Raman and infrared", "gruneisen_parameter": 0.87, "slope_cm-1_per_GPa": 1.7, "kinetic_energy_and_motion": "O 74%, Mo 22%"}, {"frequency_cm-1": 388, "symmetry": "A2", "allowed_in": "neither Raman nor infrared", "gruneisen_parameter": 1.45, "slope_cm-1_per_GPa": 3.0, "kinetic_energy_and_motion": "O 90%; stretches Mo–O"}, {"frequency_cm-1": 391, "symmetry": "B2", "allowed_in": "neither Raman nor infrared", "gruneisen_parameter": 1.28, "slope_cm-1_per_GPa": 2.7, "kinetic_energy_and_motion": "O 92%; stretches Mo–O"}, {"frequency_cm-1": 401, "symmetry": "B2", "allowed_in": "neither Raman nor infrared", "gruneisen_parameter": 1.8, "slope_cm-1_per_GPa": 3.9, "kinetic_energy_and_motion": "O 97%; stretches Mo–O"}, {"frequency_cm-1": 402, "symmetry": "A2", "allowed_in": "neither Raman nor infrared", "gruneisen_parameter": 1.65, "slope_cm-1_per_GPa": 3.5, "kinetic_energy_and_motion": "O 98%; stretches Mo–O"}, {"frequency_cm-1": 437, "symmetry": "E2", "allowed_in": "Raman", "gruneisen_parameter": 1.08, "slope_cm-1_per_GPa": 2.5, "kinetic_energy_and_motion": "O 86%; stretches Mo–O"}, {"frequency_cm-1": 440, "symmetry": "E1", "allowed_in": "Raman and infrared", "gruneisen_parameter": 1.55, "slope_cm-1_per_GPa": 3.6, "kinetic_energy_and_motion": "O 95%; stretches Mo–O"}, {"frequency_cm-1": 446, "symmetry": "E1", "allowed_in": "Raman and infrared", "gruneisen_parameter": 1.07, "slope_cm-1_per_GPa": 2.5, "kinetic_energy_and_motion": "O 89%; stretches Mo–O"}, {"frequency_cm-1": 453, "symmetry": "E2", "allowed_in": "Raman", "gruneisen_parameter": 1.31, "slope_cm-1_per_GPa": 3.2, "kinetic_energy_and_motion": "O 98%; stretches Mo–O"}, {"frequency_cm-1": 456, "symmetry": "B1", "allowed_in": "neither Raman nor infrared", "gruneisen_parameter": 0.85, "slope_cm-1_per_GPa": 2.1, "kinetic_energy_and_motion": "Mo 69%, O 30%"}, {"frequency_cm-1": 457, "symmetry": "A1", "allowed_in": "Raman and infrared", "gruneisen_parameter": 1.11, "slope_cm-1_per_GPa": 2.7, "kinetic_energy_and_motion": "O 66%, Mo 33%"}, {"frequency_cm-1": 462, "symmetry": "A1", "allowed_in": "Raman and infrared", "gruneisen_parameter": 0.82, "slope_cm-1_per_GPa": 2.0, "kinetic_energy_and_motion": "Mo 60%, O 38%"}, {"frequency_cm-1": 468, "symmetry": "E2", "allowed_in": "Raman", "gruneisen_parameter": 1.3, "slope_cm-1_per_GPa": 3.2, "kinetic_energy_and_motion": "O 98%; stretches Mo–O"}, {"frequency_cm-1": 474, "symmetry": "E1", "allowed_in": "Raman and infrared", "gruneisen_parameter": 1.2, "slope_cm-1_per_GPa": 3.0, "kinetic_energy_and_motion": "O 98%; stretches Mo–O"}, {"frequency_cm-1": 496, "symmetry": "B1", "allowed_in": "neither Raman nor infrared", "gruneisen_parameter": 0.96, "slope_cm-1_per_GPa": 2.5, "kinetic_energy_and_motion": "O 77%, Mo 21%; stretches Zn–O"}, {"frequency_cm-1": 514, "symmetry": "E1", "allowed_in": "Raman and infrared", "gruneisen_parameter": 0.84, "slope_cm-1_per_GPa": 2.3, "kinetic_energy_and_motion": "O 91%; stretches Mo–O"}, {"frequency_cm-1": 517, "symmetry": "E2", "allowed_in": "Raman", "gruneisen_parameter": 0.8, "slope_cm-1_per_GPa": 2.2, "kinetic_energy_and_motion": "O 92%; stretches Mo–O"}, {"frequency_cm-1": 548, "symmetry": "A1", "allowed_in": "Raman and infrared", "gruneisen_parameter": 2.12, "slope_cm-1_per_GPa": 6.2, "kinetic_energy_and_motion": "O 94%; stretches Zn–O"}, {"frequency_cm-1": 555, "symmetry": "E2", "allowed_in": "Raman", "gruneisen_parameter": 1.61, "slope_cm-1_per_GPa": 4.8, "kinetic_energy_and_motion": "O 96%; stretches Mo–O and Zn–O"}, {"frequency_cm-1": 562, "symmetry": "E1", "allowed_in": "Raman and infrared", "gruneisen_parameter": 1.55, "slope_cm-1_per_GPa": 4.6, "kinetic_energy_and_motion": "O 97%; stretches Mo–O and Zn–O"}, {"frequency_cm-1": 587, "symmetry": "B1", "allowed_in": "neither Raman nor infrared", "gruneisen_parameter": 1.97, "slope_cm-1_per_GPa": 6.2, "kinetic_energy_and_motion": "O 98%; stretches Zn–O and Mo–O"}, {"frequency_cm-1": 642, "symmetry": "B1", "allowed_in": "neither Raman nor infrared", "gruneisen_parameter": 1.32, "slope_cm-1_per_GPa": 4.5, "kinetic_energy_and_motion": "O 97%; stretches Zn–O and Mo–O"}, {"frequency_cm-1": 654, "symmetry": "A1", "allowed_in": "Raman and infrared", "gruneisen_parameter": 1.44, "slope_cm-1_per_GPa": 5.0, "kinetic_energy_and_motion": "O 99%; stretches Zn–O and Mo–O"}, {"frequency_cm-1": 741, "symmetry": "E1", "allowed_in": "Raman and infrared", "gruneisen_parameter": 1.07, "slope_cm-1_per_GPa": 4.2, "kinetic_energy_and_motion": "O 91%; stretches Mo–O and Zn–O"}, {"frequency_cm-1": 741, "symmetry": "A1", "allowed_in": "Raman and infrared", "gruneisen_parameter": 0.52, "slope_cm-1_per_GPa": 2.0, "kinetic_energy_and_motion": "O 91%; stretches Mo–O"}, {"frequency_cm-1": 749, "symmetry": "E2", "allowed_in": "Raman", "gruneisen_parameter": 1.06, "slope_cm-1_per_GPa": 4.2, "kinetic_energy_and_motion": "O 90%; stretches Mo–O"}, {"frequency_cm-1": 751, "symmetry": "B1", "allowed_in": "neither Raman nor infrared", "gruneisen_parameter": 0.6, "slope_cm-1_per_GPa": 2.4, "kinetic_energy_and_motion": "O 95%; stretches Mo–O"}, {"frequency_cm-1": 810, "symmetry": "A1", "allowed_in": "Raman and infrared", "gruneisen_parameter": 0.96, "slope_cm-1_per_GPa": 4.1, "kinetic_energy_and_motion": "O 92%; stretches Mo–O and Zn–O"}, {"frequency_cm-1": 848, "symmetry": "B1", "allowed_in": "neither Raman nor infrared", "gruneisen_parameter": 0.9, "slope_cm-1_per_GPa": 4.1, "kinetic_energy_and_motion": "O 87%; stretches Mo–O"}], "bulk_modulus_GPa": 187, "percent_change_of_axes_for_1_percent_of_volume": {"a": 0.25, "c": 0.5}}, "structure": {"cell": {"a": 5.773, "c": 9.91}, "sites": [["Zn", "2b", "1/3", "2/3", 0], ["Zn", "2b", "1/3", "2/3", 0.4318], ["Mo", "6c", 0.1454, 0.8546, 0.6982], ["O", "2a", 0, 0, 0.0554], ["O", "2b", "1/3", "2/3", 0.8039], ["O", "6c", 0.1669, 0.8331, 0.3146], ["O", "6c", 0.4882, 0.5118, 0.5831]], "relaxed_in": "r²SCAN+U (U = 2.7 eV on Mo)", "starting_structure": "a measured one from the Crystallography Open Database"}, "ground_state": {"method": "r²SCAN+U", "program": "dft", "energy_above_hull_meV_per_atom": 94, "magnetic_order": "none"}, "notes_on_the_results": {"notes": ["A separate calculation of its harmonic spectrum, by frozen waves, found no imaginary mode at its own wavevectors."]}, "run_times": {"this_property": ["r²SCAN+U relaxation in a fixed cell, 5 runs (26 atoms, 196 k-points): from 17 s (3 steps) to 33 s (6 steps) on 16 vCPUs (AMD EPYC), summing to 2.2 min.", "r²SCAN+U DFPT Γ-point phonons with their ground state, 3 runs (26 atoms, 75 k-points): 64 to 84 s each on 16 vCPUs (AMD EPYC), summing to 3.6 min.", "Together these used 93 vCPU-minutes."]}}